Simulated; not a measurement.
{"formula": "Zr2Co3CuAl2", "space_group": "P3m1", "property": "magnetocrystalline anisotropy and orbital moments", "method": {"name": "r²SCAN with spin–orbit coupling, in the projected form, by second variation, summed by tetrahedra, without the spins' canting", "program": "dft", "known_error": "On 20 ferromagnetic metals in our tests, given their measured structures and orders, it had the measured easy direction for 16 and the anisotropy constant within a factor of two for 10, but another order can reverse its sign. r²SCAN has no unique form for spins that can tilt. On 60 random magnets with small cells, in the DFT code but with smearing, older PAW data and coarser k-meshes, the spin–orbit part in its multicollinear form, which we trust less, differed from the projected form's by a median of 21%, and had the other sign for 6."}, "notes": ["The anisotropy is for 0 K, and includes the dipolar energy. We haven't tested the orbital moments against measurements.", "The remaining notes are on the crystal's structure and ground state.", "r²SCAN puts the magnetic metals Cr, Fe and Co too low in energy beside many of their compounds, so one that has been made can seem unstable, most of all where that element is among its competing phases.", "r²SCAN can give a metal moments that are too large, or that the real one lacks, and can choose the wrong order."], "caution": "The crystal's structure or ground state is in some doubt; see the notes after the results.", "structure": {"cell": {"a": 4.166, "c": 7.932}, "sites": [["Zr", "1a", 0, 0, 0], ["Zr", "1b", "1/3", "2/3", 0.4834], ["Co", "1a", 0, 0, 0.341], ["Co", "1a", 0, 0, 0.6451], ["Co", "1b", "1/3", "2/3", 0.1486], ["Cu", "1b", "1/3", "2/3", 0.826], ["Al", "1c", "2/3", "1/3", 0.2358], ["Al", "1c", "2/3", "1/3", 0.7332]], "relaxed_in": "r²SCAN", "starting_structure": "a calculated one from the Open Quantum Materials Database"}, "values": {"anisotropy_constant_MJ_per_m3": 0.082, "anisotropy_energy_meV_per_magnetic_atom": 0.02, "easy_axis": "[0.50 1 0.06]", "hard_axis": "[−0.15 −0.31 1]", "direction_is_clear_of_the_k_point_error": true, "orbital_moments_μB": {"spins along [0.50 1 0.06]": {"Zr1": -0.006, "Zr2": -0.009, "Co1": 0.058, "Co2": 0.057, "Co3": 0.053}, "spins along a": {"Zr1": 0.001, "Zr2": 0.002, "Co1": 0.057, "Co2": 0.06, "Co3": 0.053}}}, "ground_state": {"method": "r²SCAN", "program": "dft", "energy_above_hull_meV_per_atom": 114, "magnetic_order": "antiferromagnetic"}, "notes_on_the_results": {"notes": ["In the calculated order, spins are parallel out to 2.41 Å, and opposed in 1/3 of the Co1–Co3 pairs at 2.85 Å. An element's sites are numbered as they come in the structure. The real crystal's pattern can be another.", "Spin–orbit coupling is added to the collinear state by second variation. In r²SCAN the spin moments within atomic spheres are Zr2 ±0.06, Co1 ±1.34, Co2 ±1.41, Co3 ±1.18 μB.", "The easiest direction is [0.50 1 0.06]. Spins along a cost 0.0203 meV per magnetic atom more, and along [−0.15 −0.31 1], the hardest, 0.0560. The barrier between the first two is K = 0.082 MJ/m³, to within about 0.007 from the k-points and how they are summed. The order has less symmetry than the crystal, and this is for the domain whose spins are reversed by the shortest step along [110] and kept by that along a.", "In meV per magnetic atom, the energy along a less that along [0.50 1 0.06] is made of +0.0280 from spin–orbit coupling in second variation with smearing, −0.0002 from removing the smearing and −0.0075 from the dipolar fields between the atoms (without a sample's shape). Half the change in each element's spin–orbit energy is Zr −0.0055, Co +0.0346, Cu −0.0010, Al +0.0003. That splits what two elements cause together equally between them, and would add up to the first part if second order were exact.", "Orbital moments are means over a site's atoms, projected on orthogonalised (Löwdin) atomic orbitals, in second variation, and positive where parallel to the atom's spin.", "The dipolar part is summed over the spin density of the run without spin–orbit coupling. It leaves out each atom's field on itself, taking an atom to be all the points that lie nearest to it. With touching spheres as the atoms, it would be −0.0071 meV per magnetic atom, in place of −0.0075.", "In its projected form, r²SCAN sees the spin density only along the direction that is being tested, so a tilt of the spins away from that direction has no exchange field. Symmetry lets the spins cant when they lie along some of these directions. The projected form leaves out the energy of that canting, which can exceed the whole anisotropy, and reverse its sign.", "The finest k-mesh has 1,800 points. The directions' energies are summed on it by tetrahedra, which have no smearing but converge more slowly with the k-mesh. The density, the spin and orbital moments and the elements' shares have a Gaussian smearing of 0.1 eV. The PAW data and the cutoff, of 561 eV, are the defaults of the DFT code.", "The remaining notes are on the crystal's structure and ground state.", "In its magnetic order, a distortion strains the crystal by up to 0.2%, which is averaged out in the structure that is given."]}, "run_times": {"this_property": ["r²SCAN single point (16 atoms, 225 k-points, spin-polarised): 80 s on 8 vCPUs (Intel Xeon).", "NumPy and SciPy, dipolar sum over the spin density: 8 s on 8 vCPUs (Intel Xeon).", "r²SCAN single point with force-theorem magnetic anisotropy, continued from the converged state (16 atoms, 225 k-points, 1,800-point k-mesh for the non-self-consistent bands, spin-polarised): 24 min on 8 vCPUs (Intel Xeon).", "Together these used 3.3 vCPU-hours."]}}